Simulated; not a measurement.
{"title": "Diffusion of Os through Ta₂AlC, by Al vacancies", "series": ["Guests in Ta₂AlC, on the Al site", "Os in conducting carbides, on a metal's site"], "method": "Plane-wave PAW DFT in our DFT code, in a neutral periodic cell of the ideal crystal, of fixed size, at 0 K, with no zero-point energy or spin–orbit coupling. The learned potential PET-OMat-S 1.0 proposed starting structures, and gives none of the values. r²SCAN relaxed them with quicker settings: a 2×2×2 k-mesh, a smearing of 0.2 eV, coarser grids, larger cores for a host's late metals, and plane waves that fade out around 390 eV. r²SCAN's energies are single points at those structures, on a 6×6×5 mesh (interpolated from a coarser one) with that cutoff at 570 eV and a search for lower electronic and magnetic states, and are extrapolated from a smearing of 0.1 eV to none. PBEsol, RPBE and optB86b-vdW gave single points on the coarse mesh, with spin only where r²SCAN has moments and with those structures stretched to each one's own lattice, and take r²SCAN's correction for the mesh. Tantalum has 13 valence electrons.", "search": "The potential found 12 forms and tried 51 paths between them. r²SCAN then made 19 relaxations, screened the saddles that could matter by single points, and made 14 climbing-image elastic bands, from bent starts. No saddle's vibrations were calculated. The search allows one vacancy, within 6.1 Å of the guest, and at most one host atom on a wrong site, so it leaves out clusters of vacancies. This is diffusion through the perfect lattice, while in a real film grain boundaries are often much faster.", "definitions": "The migration barrier is the highest saddle of the lowest path found on which the guest can travel without end, over the defect's lowest form. The pair has to travel as a whole, so the vacancy must also get round the guest, or leave it and come back. A binding energy is positive where the two attract. The activation energies are the highest saddle over the lone guest on its site, with and without the cost of making the vacancy, and hold at low temperature while few guests are paired. But where a vacancy costs less than the binding energy, most guests on these sites are paired in equilibrium, so the one with equilibrium vacancies counts from the pair, and equals the migration barrier. Clusters aren't allowed for. A guest that prefers another sort of site has to pay that difference too. A removed host atom joins its own pure element (body-centred cubic Ta; face-centred cubic Al; diamond), so energies for different sites aren't for one equilibrium. A relaxation volume is by how much the defect would swell the crystal at a fixed shape (which the bulk modulus also assumes), and directions are on the conventional cell's three axes.", "known_errors": "Against measurements, the main method's activation energies with equilibrium vacancies, taken at a pure element's chemical potential or midway between the two and not at these records' narrower limits, were 51% off on average (2.25 eV, and at worst 101% too high, for Mo in MoSi₂) for 10 cases in TiC, ZrC, NbC, NiAl, MoSi₂, TiSi₂, CoSi₂ and TiN, and 9 were too high. That misses our mark for the values. The other functionals erred alike. The cell's size and the search's limits explain a part. The rest, which wasn't tested, is probably that real samples are off stoichiometry, and diffuse by clusters of defects or along boundaries. So diffusion in a real film may be many decades faster. The barrier wasn't checked apart from the other terms. In tests, a final mesh 1.6 times as dense moved 9 barriers by 0.01 eV on average (0.4% of their size, and 0.03 eV at most), and 21 vacancies' formation energies by 0.03 eV on average (1.4% of their size, and 0.13 eV at most). Cells of twice the size moved 14 barriers by 0.09 eV on average (3.0% of their size, and 0.39 eV at most), and 12 vacancies' formation energies by 0.07 eV on average (2.3% of their size, and 0.29 eV at most). VASP in our DFT code's place moved 7 barriers by 0.01 eV on average (0.3% of their size, and 0.02 eV at most), and 4 vacancies' formation energies by 0.01 eV on average (0.3% of their size, and 0.02 eV at most). The search can miss a lower path or form. Of 53 routes that a test searched again, twice as hard and with other potentials, 4 ended with a saddle or a resting form over 0.1 eV lower, and 2 with one that much higher, by up to 23% of the barrier. Binding energies are less sure in proportion. The denser mesh moved 7 of them by 0.03 eV on average (9% of their size, and 0.06 eV at most), and the larger cells moved 10 by 0.04 eV (10%, and 0.14 eV at most).", "doubts": ["Some of these results are doubtful; see the notes after them."], "host": {"name": "Ta₂AlC", "structure": "layered MAX phase", "space_group": "P6_3/mmc (194)", "r²SCAN lattice constants, Å": [3.076, 3.076, 13.93], "r²SCAN bulk modulus, GPa": 205, "supercell": "128 sites, at least 12.3 Å from their images", "formation energy, eV per atom": {"r²SCAN": -0.62, "PBEsol": -0.58, "RPBE": -0.56, "optB86b-vdW": -0.57}, "r²SCAN mean Bader charges, e": {"Ta": 1.03, "Al": -0.08, "C": -1.97}}, "values": {"vacancy's formation energy, eV": {"against pure Al": {"r²SCAN": 2.94, "PBEsol": 3.01, "RPBE": 2.71, "optB86b-vdW": 2.92}}, "activation energy with equilibrium vacancies, eV": {"against pure Al": {"r²SCAN": 4.06, "PBEsol": 4.09, "RPBE": 3.76, "optB86b-vdW": 3.95}}, "binding energy of the lowest pair, eV": {"r²SCAN": 0.12, "PBEsol": 0.02, "RPBE": 0.02, "optB86b-vdW": 0.05}, "activation energy at a fixed concentration of vacancies, eV": {"r²SCAN": 1.12, "PBEsol": 1.08, "RPBE": 1.05, "optB86b-vdW": 1.03}, "r²SCAN binding energy of a pair 5.33 Å apart, partly with the quicker settings, eV": -0.07, "the path's highest hop that moves the guest": {"in which": "the guest moves 3.27 Å and an atom of Al moves 1.27 Å", "its top over the lowest pair, eV": {"r²SCAN": 1.24, "PBEsol": 1.1, "RPBE": 1.07, "optB86b-vdW": 1.08}}, "directions": "That barrier is for travel within the (0 0 1) plane or any equivalent. No way in all three dimensions was established. A vacancy that goes further than 6.1 Å from the guest wasn't tried, and might open more directions at that barrier.", "agreement": "r²SCAN, PBEsol, RPBE and optB86b-vdW put the migration barrier from 1.07 to 1.24 eV, a spread of 14% of r²SCAN's value."}, "the lowest form, in r²SCAN": {"form": "The guest lies off the sites, 0.72 Å from the nearest. Empty or shared sites: Al (0.7 Å from the guest), Al (3.2 Å from the guest), Al (3.7 Å from the guest). An atom of Al lies off the sites, 2.6 Å from the guest.", "guest's nearest atoms' distances, Å": {"Al": [2.56, 2.57, 2.6, 2.98], "Ta": [2.7, 2.7, 2.73, 2.73, 3.3, 3.3]}, "guest's moment, μB": 0.0, "relaxation volume, Å³": 2.0, "atoms around the guest (x y z from it, Å)": "Al 0.95 -2.38 0.00; Al 2.52 0.50 0.00; Al -0.74 2.49 0.00; Ta -0.59 -1.38 -2.24; Ta -0.59 -1.38 2.24; Ta 0.93 1.31 2.21; Ta 0.93 1.31 -2.21; Al -2.10 -2.11 0.00; Ta -2.10 1.28 2.20; Ta -2.10 1.28 -2.20"}, "the highest saddle, in r²SCAN": {"on a hop in which": "the guest moves 3.27 Å and an atom of Al moves 1.27 Å", "guest's nearest atoms' distances, Å": {"Al": [2.52, 2.8], "Ta": [2.57, 2.57, 3.04, 3.04, 3.04, 3.04]}, "guest's moment, μB": 0.0, "relaxation volume, Å³": -0.1, "atoms around the guest (x y z from it, Å)": "Al -2.18 1.28 0.00; Ta 1.05 -0.61 -2.26; Ta 1.04 -0.61 2.27; Al 2.43 -1.39 0.00; Ta -2.01 -0.58 -2.20; Ta -0.49 2.04 -2.20; Ta -2.01 -0.58 2.21; Ta -0.49 2.04 2.20"}, "path": {"about": "Energies here are r²SCAN's with the quicker settings, over form A, which is the lowest with the final ones. These hops can be repeated without end, and each round advances the guest by 2.66 Å along [2 1 0] on average.", "forms": {"A": {"energy, eV": 0.0, "form": "The guest lies off the sites, 0.72 Å from the nearest. Empty or shared sites: Al (0.7 Å from the guest), Al (3.2 Å from the guest), Al (3.7 Å from the guest). An atom of Al lies off the sites, 2.6 Å from the guest."}, "B": {"energy, eV": 0.06, "form": "The guest is on a site of Al, 0.09 Å from its centre. Empty site: Al (3.1 Å from the guest)."}, "C": {"energy, eV": 0.19, "form": "The guest is on a site of Al, 0.05 Å from its centre. Empty site: Al (5.3 Å from the guest)."}}, "hops": [{"from": "A", "to": "B", "in which": "an atom of Al moves 1.56 Å", "top, eV": 0.16}, {"from": "B", "to": "C", "in which": "an atom of Al moves 2.96 Å", "top, eV": 0.83}, {"from": "C", "to": "B", "in which": "an atom of Al moves 2.96 Å", "top, eV": 0.83}, {"from": "B", "to": "A", "in which": "the guest moves 3.27 Å and an atom of Al moves 1.27 Å", "top, eV": 1.22}]}, "notes_on_the_results": {"doubts": ["The host's atoms are arranged otherwise in the lowest pair than round the lone vacancy. The other methods take r²SCAN's choice for each, which may itself make their binding energies differ."]}, "run_times": ["r²SCAN relaxation of the perfect supercell, in our DFT code (128 atoms): 80 s on 16 vCPUs (AMD EPYC).", "r²SCAN single points at the full cutoff, on the fine mesh with a search for lower electronic states, and on the coarse mesh, in our DFT code, 6 runs (127 to 128 atoms): 40 to 59 s each on one H100.", "single points in PBEsol, RPBE, optB86b-vdW, in our DFT code, 4 runs (127 to 128 atoms): 13 to 27 s each on one H100.", "relaxations of a reference crystal or molecule in each functional, in our DFT code, 10 runs (1 to 8 atoms): 6 to 70 s each on 8 vCPUs (AMD EPYC, AMD EPYC 9755).", "a search for forms and paths with the learned potential PET-OMat-S 1.0, which only proposes structures (127 atoms): 778 s on 8 vCPUs (Intel Xeon).", "a stretch of the search for the lowest path, which is many r²SCAN relaxations and elastic bands, in our DFT code (127 atoms): 373 s on one H100.", "a search for single sites' forms with the learned potential PET-OMat-S 1.0, which only proposes structures, 2 runs (127 to 128 atoms): 63 to 206 s each on 4 vCPUs (AMD EPYC, Intel Xeon).", "r²SCAN relaxations of one site, in our DFT code, 2 runs (127 to 128 atoms): 257 to 360 s each on 8 vCPUs (AMD EPYC, AMD EPYC 9755)."]}